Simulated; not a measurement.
{"series": "Added F atoms in amorphous In–Ga–Zn oxides with In:Ga = 1:3", "what_changes": "Zn's share of the cations, and the rate of cooling where the members' names differ in it", "about": "These values are gathered from the members' own records, and the series may have further members that aren't given here. A pair of members is compared in the methods that have both. The methods disagree on it if two put it in opposite orders, each by more than any stated margin, and it's otherwise too close to tell if one is within that margin. Signs are counted likewise. A percentage is null where the mean size is within the margin. Agreement between methods doesn't show that they're right.", "quantities": [{"quantity": "the mean over sites of the barrier of the lowest hop found at charge −1 (F moves to another place), in eV", "methods_and_checks": ["Plane-wave PAW DFT in our DFT code, in periodic amorphous cells of about 72 metal atoms that a learned potential quenched and r²SCAN relaxed. r²SCAN found the structures, and the hybrids are single points there. DD-PBE0 has 1/ε∞ of exact exchange, and HISS is a double range-separated hybrid. Each site is an O that was chosen at random, apart from its cell's others. \"HSE06, relaxed\" is no single point, but has each structure converged again in HSE06. At each charge DFT relaxed starting structures about the site. Where a first round of those gave a form of the wanted sort, with an even number of electrons, a learned potential proposed more. The lowest form of that sort was taken, which needn't be the lowest in the cell. Where hops were searched, it then settled, step by step, into any lower minimum that it reaches with its charge kept, either over less than 0.2 eV or, if that minimum is no hop away, by a way no higher than its lowest hop. The film wasn't annealed about it. Only the ion F⁻ was searched, between the film's atoms or in the place of an O that it pushes out. The first starts lay within about 3.5 Å of the chosen O, and were followed wherever they relaxed to. A hop moves the defect by over 1.5 Å, or changes which anions are bonded to each other. It keeps its charge all the way, and in r²SCAN has a barrier back of at least 0.15 eV. Ways on which the charge leaves for a band weren't aimed at, and don't count. A move of under 2.5 Å counts only if the ion both loses a metal and gains one. Changing places with an O was hardly searched. A hop may only cross the void that it's in, and leaving that can take several times as much, so the lowest doesn't show how mobile it is. A hop's barrier is r²SCAN's highest saddle over the start, with no zero-point energy or correction for images. Where it has several, those within 0.1 eV of that one were tested too, and some lower ones, as where its prefactor is large. Its rate adds the waiting time over any of them that lengthens the wait by a quarter or more in some method. An untested one may still be the slowest. A rate is along that one way, and counts no time in any minimum but the start. A hop's end may fall further. A single hop may be undone, so these aren't the activation energies of diffusion. A hop is a site's lowest of its sort in r²SCAN, even where the defect would sooner ionise. A site has no value where none of that sort was converged, and may have none where its search suggests a lower one, so those that have one needn't be typical. Nor has it one in a method in which the hop is shallow, with a filled level at its start or a counted saddle over the conduction edge or within 0.3 eV of it. Of a site's hops that end with the same sort of bonds among anions, only the lowest counts, and none does where a lower way was left unjoined. Two sites that lead to one form and hop count once. The methods share their sites, so they can agree on a difference that is only the sites' scatter. At 14 sites of seven such defects in two compositions, r²SCAN's search was repeated with about twice the starts and paths. Two, of F and Cl in an O's place, found lower starts and hadn't ended. Of the others' 14 lowest barriers, eight stayed within 0.05 eV, and six fell, by 3 to 23%, so a lower hop is often missed. Converged again in cells four times as large, in r²SCAN at the lower cutoff, 13 barriers moved by 0.06 eV (root mean square; 4% of their mean), and one of them by about 20%. Another, which moves 26 atoms, didn't converge there. At the same structures, 94 r²SCAN barriers, none of them O₂'s, differed in VASP by 0.05 eV (root mean square; 4% of their mean), and the oxide ion's by 9%. Against the RPA at the same structures, 131 barriers of F, Cl, N₂ and the oxide ion differed by 8% in r²SCAN, 4% in HSE06, 5% in DD-PBE0 and 14% in HISS (root mean squares, over their mean of 1.3 eV). These defects' prefactors weren't tested, and nor was the harmonic approximation. We know of no measured barrier or rate that is surely this defect's, so these values are unchecked."], "members": [{"member": "In:Ga:Zn = 1:3:2, cooled at 10 K/ps", "note": "Over 14 of 16 sites, with a standard error of about 0.09.", "r²SCAN": 1.08, "HSE06": 1.13, "DD-PBE0": 1.16, "HISS": 1.25, "HSE06, relaxed": 1.13}, {"member": "In:Ga:Zn = 1:3:6, cooled at 10 K/ps", "note": "Over 14 of 16 sites, with a standard error of about 0.13.", "r²SCAN": 0.79, "HSE06": 0.82, "DD-PBE0": 0.83, "HISS": 0.88, "HSE06, relaxed": 0.82}], "agreement": {"margin": 0.18, "all methods": {"on_each_member's_sign": {"agree": 2, "disagree": 0}, "on_each_pair's_order": {"agree": 1, "disagree": 0}}, "HSE06 against r²SCAN": {"on_each_member's_sign": {"agree": 2, "disagree": 0}, "on_each_pair's_order": {"agree": 1, "disagree": 0}, "mean_difference": 0.04, "mean_absolute_difference_as_percent_of_the_mean_size": 4.3, "mean_absolute_difference_in_changes_between_members_as_percent_of_their_mean_size": 6.9}, "DD-PBE0 against r²SCAN": {"on_each_member's_sign": {"agree": 2, "disagree": 0}, "on_each_pair's_order": {"agree": 1, "disagree": 0}, "mean_difference": 0.06, "mean_absolute_difference_as_percent_of_the_mean_size": 6.4, "mean_absolute_difference_in_changes_between_members_as_percent_of_their_mean_size": 13.8}, "HISS against r²SCAN": {"on_each_member's_sign": {"agree": 2, "disagree": 0}, "on_each_pair's_order": {"agree": 1, "disagree": 0}, "mean_difference": 0.13, "mean_absolute_difference_as_percent_of_the_mean_size": 13.9, "mean_absolute_difference_in_changes_between_members_as_percent_of_their_mean_size": 27.6}, "HSE06, relaxed against r²SCAN": {"on_each_member's_sign": {"agree": 2, "disagree": 0}, "on_each_pair's_order": {"agree": 1, "disagree": 0}, "mean_difference": 0.04, "mean_absolute_difference_as_percent_of_the_mean_size": 4.3, "mean_absolute_difference_in_changes_between_members_as_percent_of_their_mean_size": 6.9}}}, {"quantity": "the mean over sites of log10 of the rate per second of the lowest hop found at charge −1 (F moves to another place), at 400 °C", "methods_and_checks": ["Plane-wave PAW DFT in our DFT code, in periodic amorphous cells of about 72 metal atoms that a learned potential quenched and r²SCAN relaxed. r²SCAN found the structures, and the hybrids are single points there. DD-PBE0 has 1/ε∞ of exact exchange, and HISS is a double range-separated hybrid. Each site is an O that was chosen at random, apart from its cell's others. \"HSE06, relaxed\" is no single point, but has each structure converged again in HSE06. At each charge DFT relaxed starting structures about the site. Where a first round of those gave a form of the wanted sort, with an even number of electrons, a learned potential proposed more. The lowest form of that sort was taken, which needn't be the lowest in the cell. Where hops were searched, it then settled, step by step, into any lower minimum that it reaches with its charge kept, either over less than 0.2 eV or, if that minimum is no hop away, by a way no higher than its lowest hop. The film wasn't annealed about it. Only the ion F⁻ was searched, between the film's atoms or in the place of an O that it pushes out. The first starts lay within about 3.5 Å of the chosen O, and were followed wherever they relaxed to. A hop moves the defect by over 1.5 Å, or changes which anions are bonded to each other. It keeps its charge all the way, and in r²SCAN has a barrier back of at least 0.15 eV. Ways on which the charge leaves for a band weren't aimed at, and don't count. A move of under 2.5 Å counts only if the ion both loses a metal and gains one. Changing places with an O was hardly searched. A hop may only cross the void that it's in, and leaving that can take several times as much, so the lowest doesn't show how mobile it is. A hop's barrier is r²SCAN's highest saddle over the start, with no zero-point energy or correction for images. Where it has several, those within 0.1 eV of that one were tested too, and some lower ones, as where its prefactor is large. Its rate adds the waiting time over any of them that lengthens the wait by a quarter or more in some method. An untested one may still be the slowest. A rate is along that one way, and counts no time in any minimum but the start. A hop's end may fall further. A single hop may be undone, so these aren't the activation energies of diffusion. A hop is a site's lowest of its sort in r²SCAN, even where the defect would sooner ionise. A site has no value where none of that sort was converged, and may have none where its search suggests a lower one, so those that have one needn't be typical. Nor has it one in a method in which the hop is shallow, with a filled level at its start or a counted saddle over the conduction edge or within 0.3 eV of it. Of a site's hops that end with the same sort of bonds among anions, only the lowest counts, and none does where a lower way was left unjoined. Rates are from harmonic transition-state theory with quantum modes and no thermal expansion, times Skodje and Truhlar's tunnelling factor for a parabolic barrier. A prefactor is one saddle's rate divided by exp(−barrier/kT), so it includes the zero-point energy, which the barrier leaves out. Every method's rate has r²SCAN's prefactor, in which any other mode within 15 cm⁻¹ of zero counts as 15. Two sites that lead to one form and hop count once. The methods share their sites, so they can agree on a difference that is only the sites' scatter. At 14 sites of seven such defects in two compositions, r²SCAN's search was repeated with about twice the starts and paths. Two, of F and Cl in an O's place, found lower starts and hadn't ended. Of the others' 14 lowest barriers, eight stayed within 0.05 eV, and six fell, by 3 to 23%, so a lower hop is often missed. Converged again in cells four times as large, in r²SCAN at the lower cutoff, 13 barriers moved by 0.06 eV (root mean square; 4% of their mean), and one of them by about 20%. Another, which moves 26 atoms, didn't converge there. At the same structures, 94 r²SCAN barriers, none of them O₂'s, differed in VASP by 0.05 eV (root mean square; 4% of their mean), and the oxide ion's by 9%. Against the RPA at the same structures, 131 barriers of F, Cl, N₂ and the oxide ion differed by 8% in r²SCAN, 4% in HSE06, 5% in DD-PBE0 and 14% in HISS (root mean squares, over their mean of 1.3 eV). These defects' prefactors weren't tested, and nor was the harmonic approximation. We know of no measured barrier or rate that is surely this defect's, so these values are unchecked."], "members": [{"member": "In:Ga:Zn = 1:3:2, cooled at 10 K/ps", "note": "Over 14 of 16 sites, with a standard error of about 0.66.", "r²SCAN": 4.8, "HSE06": 4.5, "DD-PBE0": 4.3, "HISS": 3.6, "HSE06, relaxed": 4.5}, {"member": "In:Ga:Zn = 1:3:6, cooled at 10 K/ps", "note": "Over 14 of 16 sites, with a standard error of about 0.95. At 1 of the 16 sites the hop is too fast for the theory in some method, and the mean takes its formula's rate all the same, up to kT/h.", "r²SCAN": 7.1, "HSE06": 6.9, "DD-PBE0": 6.8, "HISS": 6.5, "HSE06, relaxed": 6.9}], "agreement": {"margin": 1.34, "all methods": {"on_each_member's_sign": {"agree": 2, "disagree": 0}, "on_each_pair's_order": {"agree": 1, "disagree": 0}}, "HSE06 against r²SCAN": {"on_each_member's_sign": {"agree": 2, "disagree": 0}, "on_each_pair's_order": {"agree": 1, "disagree": 0}, "mean_difference": -0.25, "mean_absolute_difference_as_percent_of_the_mean_size": 4.2, "mean_absolute_difference_in_changes_between_members_as_percent_of_their_mean_size": 4.3}, "DD-PBE0 against r²SCAN": {"on_each_member's_sign": {"agree": 2, "disagree": 0}, "on_each_pair's_order": {"agree": 1, "disagree": 0}, "mean_difference": -0.4, "mean_absolute_difference_as_percent_of_the_mean_size": 6.7, "mean_absolute_difference_in_changes_between_members_as_percent_of_their_mean_size": 8.7}, "HISS against r²SCAN": {"on_each_member's_sign": {"agree": 2, "disagree": 0}, "on_each_pair's_order": {"agree": 1, "disagree": 0}, "mean_difference": -0.9, "mean_absolute_difference_as_percent_of_the_mean_size": 15.1, "mean_absolute_difference_in_changes_between_members_as_percent_of_their_mean_size": 26.1}, "HSE06, relaxed against r²SCAN": {"on_each_member's_sign": {"agree": 2, "disagree": 0}, "on_each_pair's_order": {"agree": 1, "disagree": 0}, "mean_difference": -0.25, "mean_absolute_difference_as_percent_of_the_mean_size": 4.2, "mean_absolute_difference_in_changes_between_members_as_percent_of_their_mean_size": 4.3}}}, {"quantity": "the mean over sites of the formation energy at charge −1, in eV", "methods_and_checks": ["Plane-wave PAW DFT in our DFT code, in periodic amorphous cells of about 72 metal atoms that a learned potential quenched and r²SCAN relaxed. r²SCAN found the structures, and the hybrids are single points there. DD-PBE0 has 1/ε∞ of exact exchange, and HISS is a double range-separated hybrid. Each site is an O that was chosen at random, apart from its cell's others. \"HSE06, relaxed\" is no single point, but has each structure converged again in HSE06. At each charge DFT relaxed starting structures about the site. Where a first round of those gave a form of the wanted sort, with an even number of electrons, a learned potential proposed more. The lowest form of that sort was taken, which needn't be the lowest in the cell. Where hops were searched, it then settled, step by step, into any lower minimum that it reaches with its charge kept, either over less than 0.2 eV or, if that minimum is no hop away, by a way no higher than its lowest hop. The film wasn't annealed about it. Only the ion F⁻ was searched, between the film's atoms or in the place of an O that it pushes out. The first starts lay within about 3.5 Å of the chosen O, and were followed wherever they relaxed to. A formation energy has the Fermi level at the same method's conduction edge, counts F from ½F₂ at rest, and has Kumagai and Oba's correction for a charge's images. A site that has no such form, as one that traps nothing, has no value. Two sites that lead to one form count once. The methods share their sites, so they can agree on a difference that is only the sites' scatter. At 30 sites of ten such defects in three compositions, r²SCAN's search was repeated with up to twice the starts and other random shakes. Of their 55 forms, 51 kept their energy within 0.05 eV. The other four differed by 0.3 to 0.5 eV (20 to 35% of r²SCAN's mean gap), two each way, so a search can miss a lower form. In cells four times as large, relaxed again in r²SCAN at the lower cutoff and with no new search, 55 formation energies moved by 0.13 eV, and 39 levels by 0.12 (root mean squares; both about 9% of that gap). Those of charged added O, of two holes and of two trapped electrons moved by up to 0.5. At the same structures, 16 r²SCAN levels differed in VASP by 0.04 eV, and 47 formation energies by 0.08 (root mean squares; 3 and 6% of that gap). No energy or level of this defect in an amorphous film was compared with a measurement, so those and their trends with composition are unchecked. In crystals, the enthalpies of making ZnF₂ and GaF₃ from their metals' oxides and F₂, with O₂ given off, were compared with measured ones, at 298 K and with r²SCAN's harmonic modes. HSE06's were 2.5% off (0.05 eV for each F; a root mean square), within our bar of 0.2 eV, r²SCAN's and DD-PBE0's 3%, and HISS's 6%. HSE06's gap of amorphous InGaZnO₄ is 21% under measured ones, and DD-PBE0's and HISS's are 8 to 9% over."], "members": [{"member": "In:Ga:Zn = 1:3:2, cooled at 10 K/ps", "note": "Over 14 of 16 sites, with a standard error of about 0.05. Hops were searched at 16 sites, which lets a form settle lower.", "r²SCAN": -3.42, "HSE06": -3.42, "DD-PBE0": -3.96, "HISS": -4.05, "HSE06, relaxed": -3.45}, {"member": "In:Ga:Zn = 1:3:6, cooled at 10 K/ps", "note": "Over 15 of 16 sites, with a standard error of about 0.08. Hops were searched at 16 sites, which lets a form settle lower.", "r²SCAN": -3.44, "HSE06": -3.45, "DD-PBE0": -3.95, "HISS": -4.05, "HSE06, relaxed": -3.47}], "agreement": {"margin": 0.11, "all methods": {"on_each_member's_sign": {"agree": 2, "disagree": 0}, "on_each_pair's_order": {"agree": 0, "disagree": 0, "too_close_to_tell": 1}}, "HSE06 against r²SCAN": {"on_each_member's_sign": {"agree": 2, "disagree": 0}, "on_each_pair's_order": {"agree": 0, "disagree": 0, "too_close_to_tell": 1}, "mean_difference": -0.005, "mean_absolute_difference_as_percent_of_the_mean_size": 0.1, "mean_absolute_difference_in_changes_between_members_as_percent_of_their_mean_size": null}, "DD-PBE0 against r²SCAN": {"on_each_member's_sign": {"agree": 2, "disagree": 0}, "on_each_pair's_order": {"agree": 0, "disagree": 0, "too_close_to_tell": 1}, "mean_difference": -0.525, "mean_absolute_difference_as_percent_of_the_mean_size": 15.3, "mean_absolute_difference_in_changes_between_members_as_percent_of_their_mean_size": null}, "HISS against r²SCAN": {"on_each_member's_sign": {"agree": 2, "disagree": 0}, "on_each_pair's_order": {"agree": 0, "disagree": 0, "too_close_to_tell": 1}, "mean_difference": -0.62, "mean_absolute_difference_as_percent_of_the_mean_size": 18.1, "mean_absolute_difference_in_changes_between_members_as_percent_of_their_mean_size": null}, "HSE06, relaxed against r²SCAN": {"on_each_member's_sign": {"agree": 2, "disagree": 0}, "on_each_pair's_order": {"agree": 0, "disagree": 0, "too_close_to_tell": 1}, "mean_difference": -0.03, "mean_absolute_difference_as_percent_of_the_mean_size": 0.9, "mean_absolute_difference_in_changes_between_members_as_percent_of_their_mean_size": null}}}]}